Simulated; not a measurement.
{"property": "how strain changes a hop's barrier", "host": "zinc-blende ZnTe", "formula": "ZnTe", "defect": "Ga on a site of Zn paired with a vacancy of Zn", "symbol": "Ga_Zn–v_Zn", "method": "Plane-wave PAW DFT, in a supercell of 256 sites with one k-point away from Γ, Gaussian smearing of 0.01 eV and no symmetry, at 0 K and without vibrations, dispersion or spin–orbit coupling. The starts are the lowest form and the highest saddle of the lowest path for long-range travel that a search with elastic bands had found in r²SCAN, without strain and with an older build. That path keeps the vacancy within 6.0 Å of the guest. r²SCAN relaxed the atoms to 0.005 eV/Å without strain, and to 0.01 at each strain of the series. The saddle, to twice those forces, came from a minimum-mode search that tested its curvature and order once but not its ends, and was mostly followed by relaxations across that mode and our own Newton steps along it. HSE06 and PBEsol each moved the atoms again, without strain. Each method has its own lattice and elastic constants, and its cutoff's middle is 450 eV in r²SCAN, 390 eV in HSE06 and 390 eV in PBEsol. Each relaxed cell was searched for lower electronic states. A strained one starts from the unstrained structure and magnetic order, so another form may come lower under strain. Dipoles come from the stress less the perfect supercell's, averaged over the defect's own symmetry. Charged formation energies have Kumagai and Oba's correction, with r²SCAN's static permittivity and its slope in the strain. Their dipoles take the band edge's own slope, in place of the program's estimated offset. A barrier is a plain difference of energies.", "known_error": "This kind missed its check against measurements. The main methods missed five measured migration volumes, all small, by 93% of their mean size on average. Only one was in a host with a gap, germanium, where r²SCAN has the right sign but over twice the size. No saddle's anisotropy was checked. A migration volume can depend on the supercell's size, mostly in oxides and Ge. In r²SCAN a larger supercell changed 13 of 77 migration volumes by over 10% and 0.5 Å³, with a median of 19% among those. Ten of them were among the 32 in oxides, and two among the five in Ge.", "definitions": "Strain and stress are positive in tension. The conventional cell's a lies along x and its b in the plane of x and y, and tensors are listed as xx, yy, zz, yz, xz and xy. The elastic dipole is minus the formation energy's slope in the strain, with the atoms' chemical potentials fixed. The relaxation volume is that energy's slope in the pressure, where 1 Å³ is 6.24 meV/GPa. It's the crystal's change of volume at a fixed number of sites. An atom's listed neighbours are only its nearest, and may leave out bonds that are over about a tenth longer. So these volumes and the series leave out the new site that a vacancy's atom may take elsewhere, which its formation volume and enthalpy would include. A charged defect's values depend on where its electrons go, and have the Fermi level tied to the valence band's top unless they name the conduction band. Where a strain splits either edge, dipoles and slopes take its mean. The barrier is the saddle's energy over the lowest form's, which needn't lie beside it, and leaves out the defect's formation. The migration dipole is the saddle's less the mean over the lowest form's orientations, and a positive migration volume means that pressure raises the barrier. Under biaxial strain the crystal is a film on the named plane with a free face, and under uniaxial stress a bar along the named direction with free sides, both by linear elasticity. Slopes are for the printed orientation under each equivalent plane or direction. The series takes at each sign the one that lowers the energy most, as if the defect could turn, and does so for the form and the saddle separately, so it gives the easiest copy of this hop, which needn't be enough for long-range travel. The barrier's slopes hold only while a strain splits the lowest form's orientations by less than kT.", "notes": ["This charge needn't be the stable one at a given Fermi level."], "host_crystal": {"space_group": "F-43m", "a_b_c_Å": {"r²SCAN": [6.114, 6.114, 6.114], "HSE06": [6.146, 6.146, 6.146], "PBEsol": [6.066, 6.066, 6.066]}, "volume_per_atom_Å3": {"r²SCAN": 28.57, "HSE06": 29.02, "PBEsol": 27.9}, "bulk_modulus_GPa": {"r²SCAN": 50, "HSE06": 48, "PBEsol": 50}, "elastic_constants_in_r²SCAN_GPa": {"C11": 72, "C12": 39, "C44": 34}, "band_gap_eV": {"r²SCAN": 1.8, "HSE06": 2.16, "PBEsol": 1.24}, "gap_under_pressure_meV_per_GPa": {"r²SCAN": 101.0, "HSE06": 109.3, "PBEsol": 94.1}}, "lowest_form": {"charge": -1, "net_spin_μB": 0, "structure_in_r²SCAN": {"point_group_within_0.04_Å": "m", "in_words": "One Ga has 4 Te at 2.59 to 2.67 Å, and lies on a site of Zn, which in the perfect crystal has 4 neighbours at a mean 2.65 Å. A site of Zn, which in the perfect crystal has 4 neighbours at a mean 2.65 Å, is empty, with 4 Te at 2.47 to 2.50 Å from its middle.", "nearest_atoms_Å": ["Ga -1.51 -1.51 -0.04", "Te 2.93 2.93 -1.40", "Te 2.95 0.09 1.46", "Te 0.09 2.95 1.46", "Te 0.06 0.06 -1.39", "Te -3.09 -3.09 -1.50", "Te -0.01 -3.05 1.56", "Te -3.05 -0.01 1.56"]}, "Bader_charges_and_volumes_in_r²SCAN": "Ga +0.72 e and 18.5 Å³; the perfect host's Te -0.61 e and 40.1 Å³; the perfect host's Zn +0.61 e and 17.0 Å³", "elastic_dipole_eV": {"r²SCAN": [-4.3, -4.3, -4.5, 0.0, 0.0, 0.2], "HSE06": [-4.3, -4.3, -4.6, 0.0, 0.0, 0.2], "PBEsol": [-5.7, -5.7, -5.8, -0.1, -0.1, 0.1]}, "relaxation_volume_Å3": {"r²SCAN": -14.1, "HSE06": -15.0, "PBEsol": -18.2}, "relaxation_volume_with_the_Fermi_level_at_the_conduction_band_Å3": {"r²SCAN": -30.3, "HSE06": -32.5, "PBEsol": -33.3}}, "saddle": {"charge": -1, "net_spin_μB": 0, "structure_in_r²SCAN": {"point_group_within_0.04_Å": "m", "in_words": "One Ga lies between the sites, with 1 Te at 2.54 Å and 2 Te at 2.90 Å. A site of Zn, which in the perfect crystal has 4 neighbours at a mean 2.65 Å, is empty, with 3 Te at 2.41 to 2.54 Å and 1 Te at 3.07 Å from its middle. A site of Zn, which in the perfect crystal has 4 neighbours at a mean 2.65 Å, is empty, with 4 Te at 2.47 to 2.64 Å from its middle. The host's other largest moves are Te by 0.43 Å.", "nearest_atoms_Å": ["Ga 0.07 0.06 0.46", "Te -2.94 -2.94 -1.65", "Te 2.93 2.93 -1.64", "Te 0.17 0.17 -2.08", "Te 0.00 -2.88 1.28", "Te -2.88 0.00 1.28", "Te 2.83 -0.09 1.31", "Te -0.09 2.83 1.31"]}, "Bader_charges_and_volumes_in_r²SCAN": "Ga +0.75 e and 18.1 Å³", "elastic_dipole_eV": {"r²SCAN": [-7.0, -7.0, -1.5, -0.1, -0.1, -1.1], "HSE06": [-7.3, -7.3, -1.8, -0.1, -0.1, -0.8], "PBEsol": [-7.5, -7.5, -3.0, -0.2, -0.2, -1.1]}, "relaxation_volume_Å3": {"r²SCAN": -16.6, "HSE06": -18.4, "PBEsol": -19.2}, "relaxation_volume_with_the_Fermi_level_at_the_conduction_band_Å3": {"r²SCAN": -32.8, "HSE06": -35.9, "PBEsol": -34.2}}, "hop": {"largest_moves_between_its_ends": "Ga by (3.0, 3.0, 0.0) Å", "barrier_eV": {"r²SCAN": 1.65, "HSE06": 1.7, "PBEsol": 1.47}, "migration_dipole_eV": {"r²SCAN": [-2.6, -2.6, 2.9, -0.1, -0.1, -1.1], "HSE06": [-2.9, -2.9, 2.7, -0.1, -0.1, -0.8], "PBEsol": [-1.8, -1.8, 2.7, -0.2, -0.2, -1.1]}, "migration_volume_Å3": {"r²SCAN": -2.5, "HSE06": -3.5, "PBEsol": -0.9}, "slopes_of_the_barrier": {"meV_per_%_of_biaxial_strain": {"(0 0 1)": {"r²SCAN": 84, "HSE06": 86, "PBEsol": 67}, "(0 1 0), (1 0 0)": {"r²SCAN": -31, "HSE06": -29, "PBEsol": -29}}, "meV_per_%_of_strain_under_uniaxial_stress": {"[1 1 0]": {"r²SCAN": 53, "HSE06": 51, "PBEsol": 44}, "[1 -1 0]": {"r²SCAN": 31, "HSE06": 34, "PBEsol": 22}, "[1 0 -1], [0 1 -1]": {"r²SCAN": -17, "HSE06": -15, "PBEsol": -16}, "[0 1 1], [1 0 1]": {"r²SCAN": -15, "HSE06": -13, "PBEsol": -13}}}, "classical_rates_with_an_assumed_prefactor_of_1e13_per_s": {"at_400_°C": {"log10_of_hops_per_s": {"r²SCAN": 0.7, "HSE06": 0.3, "PBEsol": 2.0}, "factor_at_1_GPa_of_pressure": {"r²SCAN": 1.3, "HSE06": 1.4, "PBEsol": 1.1}, "range_of_the_methods_in_decades": 1.7}}}, "agreement_of_the_methods": "Each of the defect's volumes and slopes has 3 methods. Of the 11 that aren't close to zero, they agree on every sign, and their range is a median 13% of the largest size.", "series_in_r²SCAN": {"hydrostatic_pressure": {"volume_change_%": [-1.5, 0.0, 1.5], "pressure_GPa": [0.77, 0.0, -0.72], "lowest_form": {"mean_distance_from_Ga_to_its_4_nearest_Te_Å": [2.643, 2.654, 2.664], "mean_distance_from_an_empty_site_of_Zn_to_its_neighbours_Å": [2.443, 2.479, 2.515]}, "saddle": {"mean_distance_from_Ga_to_its_1_nearest_Te_Å": [2.534, 2.543, 2.555], "mean_distance_from_an_empty_site_of_Zn_to_its_neighbours_Å": [2.575, 2.603, 2.631]}, "barrier_eV": [1.635, 1.648, 1.659]}, "biaxial_strain_on_(0 0 1)_unless_another_is_named": {"strain_%": [-2.0, -1.0, 0.0, 1.0, 2.0], "stress_GPa": [-1.47, -0.71, 0.0, 0.66, 1.27], "volume_change_per_unit_strain": 0.91, "lowest_form": {"plane": ["(0 1 0)", "(0 1 0)", null, "(0 0 1)", "(0 0 1)"], "mean_distance_from_Ga_to_its_4_nearest_Te_Å": [2.64, 2.647, 2.654, 2.659, 2.664], "mean_distance_from_an_empty_site_of_Zn_to_its_neighbours_Å": [2.438, 2.458, 2.479, 2.503, 2.528]}, "saddle": {"plane": ["(0 0 1)", "(0 0 1)", null, "(0 1 0)", "(0 1 0)"], "mean_distance_from_Ga_to_its_1_nearest_Te_Å": [2.544, 2.542, 2.543, 2.554, 2.562], "mean_distance_from_an_empty_site_of_Zn_to_its_neighbours_Å": [2.566, 2.585, 2.603, 2.62, 2.639]}, "barrier_eV": [1.472, 1.563, 1.648, 1.608, 1.551]}, "uniaxial_stress_along_[1 1 0]_unless_another_is_named": {"strain_%": [-1.0, 0.0, 1.0], "stress_GPa": [-0.69, 0.0, 0.66], "volume_change_per_unit_strain": 0.45, "lowest_form": {"direction": ["[0 1 1]", null, "[1 1 0]"], "mean_distance_from_Ga_to_its_4_nearest_Te_Å": [2.65, 2.654, 2.655], "mean_distance_from_an_empty_site_of_Zn_to_its_neighbours_Å": [2.469, 2.479, 2.492]}, "saddle": {"direction": ["[1 1 0]", null, "[1 0 -1]"], "mean_distance_from_Ga_to_its_1_nearest_Te_Å": [2.541, 2.543, 2.55], "mean_distance_from_an_empty_site_of_Zn_to_its_neighbours_Å": [2.59, 2.603, 2.612]}, "barrier_eV": [1.594, 1.648, 1.631]}}, "run_times": ["r²SCAN relaxation and search for lower states of the perfect supercell, in the DFT code (256 atoms): 494 s on 32 vCPUs (AMD EPYC).", "r²SCAN relaxation and search for lower states, in the DFT code (255 atoms): 710 s on 32 vCPUs (AMD EPYC 9755).", "r²SCAN relaxations and searches for lower states under strain of the perfect supercell, in the DFT code, 6 runs (256 atoms): 1,006 to 2,135 s each on 32 vCPUs (AMD EPYC 9755, Intel Xeon 6975P-C).", "r²SCAN relaxations and searches for lower states under strain, in the DFT code (255 atoms): 5,512 s on 32 vCPUs (AMD EPYC 9755).", "r²SCAN saddle search and search for lower states, in the DFT code (255 atoms): 4,534 s on 32 vCPUs (Intel Xeon 6975P-C).", "r²SCAN saddle searches and searches for lower states under strain, in the DFT code (255 atoms): 11,191 s on 32 vCPUs (AMD EPYC 9755).", "HSE06 relaxation and search for lower states of the perfect supercell, in the DFT code (256 atoms): 110 s on one H100.", "HSE06 relaxation and search for lower states, in the DFT code (255 atoms): 122 s on one H100.", "HSE06 saddle search and search for lower states, in the DFT code (255 atoms): 146 s on one H100.", "PBEsol relaxation and search for lower states of the perfect supercell, in the DFT code (256 atoms): 418 s on 32 vCPUs (AMD EPYC 9755).", "PBEsol relaxation and search for lower states, in the DFT code (255 atoms): 582 s on 32 vCPUs (Intel Xeon Platinum 8488C).", "PBEsol saddle search and search for lower states, in the DFT code (255 atoms): 1,016 s on 32 vCPUs (AMD EPYC 9755)."]}